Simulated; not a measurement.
{"formula": "Mg8Zn2Ga", "space_group": "C2/m", "property": "optical response and colour of a metal", "method": {"name": "r²SCAN", "program": "dft", "known_error": "In our tests on 21 metals, its reflectance near 633 nm missed the measured one by 4 percentage points in the median, but by 19 to 28 in copper, TiN and AuAl₂, and in an earlier test by 38 in VN."}, "notes": ["The spectrum is that of independent particles, without local fields or spin–orbit coupling. The free electrons' damping isn't calculated, but taken as 0.1 eV. The transitions between bands are smeared by 0.1 eV, and their lifetimes, which would smooth peaks and dips, are left out.", "A reflectance is a flat surface's at normal incidence, and the colour is that of its mirror reflection in daylight. They and ε are means over polarisations. The film is free-standing and has that mean ε, and the sunlight is AM1.5G. The sphere is far smaller than the wavelength, and a value for a range is a mean over photon energy.", "The lowest plasmon is taken as the first energy at which ε₁ rises through zero with an ε₂ under 2, or under 5 if that zero is sharp. The strongest peak of energy loss can lie far higher. Over 8 eV ε₁ often grazes zero, so the plasmon can be many eV wide, and another zero could have counted. Its energy hasn't been tested against measurement."], "structure": {"cell": {"a": 15.488, "b": 4.575, "c": 6.766, "beta": 113.35}, "sites": [["Mg", "4i", 0.1005, 0, 0.4512], ["Mg", "4i", 0.1704, 0, 0.9344], ["Mg", "4i", 0.3137, 0, 0.7316], ["Mg", "4i", 0.4757, 0, 0.2316], ["Zn", "4i", 0.3171, 0, 0.3267], ["Ga", "2a", 0, 0, 0]], "relaxed_in": "r²SCAN", "starting_structure": "a calculated one from the Alexandria database"}, "values": {"unscreened_plasma_energy_of_free_electrons_eV": 5.8, "least_unscreened_plasma_energy_over_polarisations_eV": 5.64, "polarisation_of_plasmon_and_onset": "none, as they are those of the mean ε", "lowest_plasmon_eV": 11.62, "interband_onset_eV": null, "reflectance_percent": {"450 nm": 83, "550 nm": 82, "633 nm": 80, "650 nm": 80}, "permittivity_at_633_nm": {"ε1": -29, "ε2": 27}, "interband_ε2": {"0.5 eV": 108, "0.75 eV": 54, "1 eV": 51, "1.25 eV": 67, "1.5 eV": 50, "2 eV": 26, "3 eV": 6.7, "5 eV": 1.2}, "plasmonic_quality_−ε1/ε2_at_633_nm": 1.1, "colour_CIELAB": {"L*": 92, "a*": -1, "b*": -1, "C*": 1}, "sunlight_absorbed_by_an_opaque_piece_percent": 20, "daylight_through_a_10_nm_film_percent": 14, "width_of_hyperbolic_range_eV": 0.0, "absorption_of_a_small_sphere_in_water_um2_per_um3": {"400 to 700 nm": 6.8, "700 to 1350 nm": 2.2}, "mean_interband_ε2_from_800_to_2500_nm": 62}, "ground_state": {"method": "r²SCAN", "program": "dft", "energy_above_hull_meV_per_atom": 33, "magnetic_order": "none"}, "notes_on_the_results": {"notes": ["The free electrons' plasma energy is 5.80 eV (6.0 nearly perpendicular to the bc plane, 5.8 along b and 5.6 at 5° from c). With the transitions between bands, the lowest plasmon lies at 11.62 eV, where the mean ε₁ rises through zero and ε₂, with the free electrons' part, is 0.17.", "Up to 8 eV, the mean ε₂ of the transitions between bands has a local peak of 70 at 1.2 eV. It is already over 1 at 0.3 eV, the lowest energy that is looked at, so no onset is given. A clear window, in which it stays under 1 just above the plasmon, is looked for only where the plasmon lies under 5 eV.", "At 633 nm, depending on the polarisation, the reflectance runs from 78 to 82%, a contrast of 4 points.", "The absorption of a small sphere of it in water has no strong, clear peak between 0.5 and 5 eV, but rises to 155 μm² per μm³ by 5 eV. The sphere's plasmon needs ε₁ near −3.5 and a small ε₂.", "From 1.00 eV to 1.15 eV, ε₁ is negative for one polarisation and positive for another. But to count as hyperbolic it has to be larger in size than ε₂ in both, and no such range is 0.05 eV wide. Within that stretch it comes nearest at 1.04 eV, where ε is −18 + 76i at 4° from a and 4.3 + 49i along b."]}, "run_times": {"this_property": ["r²SCAN single point with independent-particle optics (11 atoms, 300 k-points, 125 bands, k·p interpolation between the k-points): 46 s on 16 vCPUs (AMD EPYC)."]}}